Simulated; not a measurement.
{"formula": "Mg2Au5Zn", "space_group": "Pbam", "property": "electric field gradients and quadrupole couplings", "method": {"name": "r²SCAN", "program": "dft", "known_error": "These runs use's own PAW data, which differ from the ground state's."}, "notes": ["The gradients are for atoms at rest. Vzz is the tensor's principal value of largest size. A coupling is the size of eQVzz/h, for the isotope's tabulated quadrupole moment Q (Stone, IAEA, INDC(NDS)-0833, 2021). A site's number counts its element's sites in the structure's order.", "Spin–orbit coupling is left out, which can move the gradients at and beside Au. In our tests it moved some heavy elements' by next to nothing, and Bi's in Bi₂Se₃ by over half."], "caution": "Some of these results are doubtful; see the notes after them.", "structure": {"cell": {"a": 5.653, "b": 11.246, "c": 4.259}, "sites": [["Mg", "4g", 0.192, 0.1392, 0], ["Au", "2b", 0, 0, 0.5], ["Au", "4g", 0.1934, 0.3954, 0], ["Au", "4h", 0.0508, 0.7423, 0.5], ["Zn", "2d", 0, 0.5, 0.5]], "relaxed_in": "r²SCAN", "starting_structure": "a calculated one from the Alexandria database"}, "values": {"sites": {"Mg": {"Vzz_1e21_V_per_m2": 0.24, "asymmetry": 0.52, "isotope": "25Mg", "quadrupole_coupling_size_MHz": 1.13, "highest_NQR_line_MHz": 0.325}, "Au1": {"Vzz_1e21_V_per_m2": 9.72, "asymmetry": 0.59, "Vzz_axis": "at 31° to its shortest bond (to Zn)", "isotope": "197Au", "quadrupole_coupling_size_MHz": 129, "highest_NQR_line_MHz": 67.9}, "Au2": {"Vzz_1e21_V_per_m2": 4.95, "asymmetry": 0.93, "Vzz_axis": "at 53° to its shortest bond (to Zn)", "isotope": "197Au", "quadrupole_coupling_size_MHz": 65.4, "highest_NQR_line_MHz": 37.1}, "Au3": {"Vzz_1e21_V_per_m2": -9.93, "asymmetry": 0.59, "Vzz_axis": "towards a neighbouring Au", "isotope": "197Au", "quadrupole_coupling_size_MHz": 131, "highest_NQR_line_MHz": 69.3}, "Zn": {"Vzz_1e21_V_per_m2": 2.59, "asymmetry": 0.65, "isotope": "67Zn", "quadrupole_coupling_size_MHz": 7.63, "highest_NQR_line_MHz": 2.14}}}, "ground_state": {"method": "r²SCAN", "program": "dft", "energy_above_hull_meV_per_atom": 5, "magnetic_order": "none"}, "notes_on_the_results": {"notes": ["At Au1, a coarser mesh of k-points changes the gradient by 6%.", "By Löwdin's projections in the DFT code, Au1's d orbitals hold 9.80 electrons, and dxy + dx²−y² − (dxz + dyz)/2 − dz² is −0.01, with z along the axis of Vzz; Au2's d orbitals hold 9.80 electrons, and dxy + dx²−y² − (dxz + dyz)/2 − dz² is −0.01, with z along the axis of Vzz; Au3's d orbitals hold 9.80 electrons, and dxy + dx²−y² − (dxz + dyz)/2 − dz² is +0.02, with z along the axis of Vzz. These counts move charge from anions to cations, so they compare only between sites with like neighbours, and to about 0.03 electron. A positive imbalance makes Vzz more positive, but uneven p orbitals, which aren't counted, often outweigh it.", "The gradient at Au1, Au2 and Au3 is less sure than the known error says. Those of linear gold(I) were 11 to 38% too small, and those of square-planar gold(III) up to 1.9 mm/s off, most of all where the measured one is near zero.", "At Mg and Zn, a coarser mesh of k-points may change the gradient by up to a quarter, or by 0.04 × 10²¹ V/m² where it is small.", "Where the asymmetry is near 1, Vzz's sign and axis say little."]}, "run_times": {"this_property": ["r²SCAN single point with electric field gradients (16 atoms, 704 k-points): 1.9 min on 4 vCPUs (Intel Xeon).", "r²SCAN single point with electric field gradients on a coarser k-mesh as a check (16 atoms, 378 k-points): 1.7 min on 4 vCPUs (Intel Xeon).", "r²SCAN single point (16 atoms, 378 k-points): 24 s on 16 vCPUs (AMD EPYC).", "Together these used 21 vCPU-minutes."]}}